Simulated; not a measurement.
{"formula": "Ba5O(PO4)3", "space_group": "P6_3/m", "property": "band gap and magnetic moments under pressure", "method": {"name": "r²SCAN, from cells of slightly less and more volume with the shape and atoms relaxed, at 0 K", "program": "dft", "known_error": "In our tests of r²SCAN on nine mostly stiff crystals without moments, the gap's dE/d ln V was on average 1.0 eV from the measured one and its dE/dP 7 meV per GPa, though a soft crystal's error per GPa can be many times that, and those tests say nothing of a magnet's slopes."}, "notes": ["The remaining notes are on the crystal's structure and ground state.", "Where the moments lie on non-metals, the gap in r²SCAN can be far narrower than a hybrid functional's.", "r²SCAN can choose the wrong magnetic order, or give one to a crystal that really has none."], "values": {"gap_slope_with_pressure_meV_per_GPa": -17.4, "gap_slope_with_log_volume_eV": 1.2, "least_direct_gap_slope_with_log_volume_eV": 1.48, "log_moment_slope_with_log_volume": 0.06, "hydrostatic_bulk_modulus_GPa": 68.6}, "structure": {"cell": {"a": 10.25, "c": 7.747}, "sites": [["Ba", "4f", "1/3", "2/3", 0.0007], ["Ba", "6h", 0.02, 0.2662, 0.25], ["P", "6h", 0.4032, 0.367, 0.25], ["O", "2a", 0, 0, 0.25], ["O", "6h", 0.1356, 0.6564, 0.25], ["O", "6h", 0.5445, 0.1223, 0.25], ["O", "12i", 0.0832, 0.349, 0.5877]], "relaxed_in": "r²SCAN", "starting_structure": "a calculated one from the Alexandria database"}, "ground_state": {"method": "r²SCAN", "program": "dft", "energy_above_hull_meV_per_atom": 47, "band_gap_eV": 1.56, "magnetic_order": "antiferromagnetic"}, "notes_on_the_results": {"notes": ["With 2% less and more volume (steps of 0.02 in ln V), and the shape and atoms relaxed, in the same magnetic order, the pressure changes by +1.44 and −1.30 GPa, which is a bulk modulus of 68.6 GPa. Each 1% of volume changes a by 0.36% and c by 0.28%.", "The r²SCAN gap changes by −24 meV when squeezed and by +24 meV when stretched, so dE/d ln V is 1.20 eV and dE/dP is −17.4 meV per GPa.", "The least direct gap changes by −30 meV when squeezed and by +29 meV when stretched, so its dE/d ln V is 1.48 eV and its dE/dP is −21.6 meV per GPa.", "The integral of the spin density's size, which is 0.05 μB per atom, changes by −0.11% when squeezed and by +0.11% when stretched, so d ln m/d ln V is 0.06.", "The remaining notes are on the crystal's structure and ground state.", "In rougher runs, whose k-points may differ, another magnetic order lies only 2.7 meV per magnetic atom above the one that is given, and has a gap in r²SCAN that is about 0.3 eV narrower."]}, "run_times": {"this_property": ["r²SCAN relaxation in a fixed cell, 5 runs (42 atoms, 80 k-points, spin-polarised): from 44 s (1 step) to 91 s (5 steps) on 16 vCPUs (AMD EPYC), summing to 5.9 min.", "r²SCAN single point with band energies, 3 runs (42 atoms, 80 k-points, bands at 22 k-points, spin-polarised): 55 to 67 s each on 16 vCPUs (AMD EPYC), summing to 3.0 min.", "Together these used 2.4 vCPU-hours."]}}